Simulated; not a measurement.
{"formula": "La3Al3Si2", "space_group": "Cmcm", "property": "orbital make-up of the electronic states", "method": {"name": "r²SCAN, with Löwdin's projections of the states", "program": "our DFT code", "known_error": "In our tests on 61 crystals, our DFT code and VASP agreed within 0.05 eV on a centre and 1 point on a share nine times in ten, but another choice of orbitals often changes a share by 10 to 60% of itself, and typically moves a centre by 0.1 eV, or by 0.3 for an early metal's d and 0.7 for a metal's p."}, "notes": ["Our DFT code projects the states on free atoms' orbitals, made orthogonal by Löwdin's method, and our own script averages over energy, so counts and shares are approximate.", "A shell's centre is the mean energy of the middle 80% of its filled states, over all its element's atoms, and its marks are the means around their 10% and 90% points. Its count includes its share of the bonds, so a formally empty shell has one too.", "Energies are from the Fermi level, and states are counted down to −12 eV, or −17 for La 5d, Al 3p and Si 3p. A shell may have gaps between its marks, so its centre is a mean and needn't be a level. Weight in a distant band can pull a mark far out, and the centre too.", "Densities of states are of both spins, and are converged to about 5%, except beside narrow peaks and in dips. Those at the Fermi level are averaged over about 0.1 eV, so beside a steep edge they take in its tail.", "The rest of the states lies in shells that aren't named, such as most elements' outer s, or in no orbital, as between the atoms. Most metals' empty p shells aren't projected on, so their neighbours' counts and shares take in part of that weight.", "The d shell of La is wide enough to take in part of the neighbours' states, so its weight in the filled states and at the Fermi level can be too high.", "The f shell of La is empty in the free atom, so its count is mixed in from other states, and its weight in the filled states and at the Fermi level depends much on the projection."], "values": {"filled_shells": {"La 5d": {"electrons_per_atom": 2.2, "centre_eV": -1.83, "lower_mark_eV": -6.1, "upper_mark_eV": -0.3}, "La 4f": {"electrons_per_atom": 0.1, "centre_eV": -1.71, "lower_mark_eV": -4.9, "upper_mark_eV": -0.2}, "Al 3p": {"electrons_per_atom": 2.1, "centre_eV": -2.56, "lower_mark_eV": -7.2, "upper_mark_eV": -0.7}, "Si 3p": {"electrons_per_atom": 2.9, "centre_eV": -2.84, "lower_mark_eV": -5.6, "upper_mark_eV": -1.3}}, "states_at_the_fermi_level_per_eV_per_atom": 0.6, "mean_states_per_eV_per_atom_in_ranges_from_the_fermi_level": {"−1.5 to 0 eV": 0.54, "−0.3 to 0 eV": 0.46, "0 to 0.3 eV": 0.56, "0 to 1.5 eV": 0.61}, "shares_at_the_fermi_level_percent": {"La 5d": 60, "Al 3p": 18, "Si 3p": 7, "La 4f": 6, "the rest": 9}, "states_at_the_fermi_level_per_eV_per_atom_of_its_element": {"La 5d": 0.96, "La 4f": 0.091, "Al 3p": 0.3, "Si 3p": 0.18}}, "structure": {"cell": {"a": 4.177, "b": 11.755, "c": 16.318}, "sites": [["La", "4c", 0, 0.0509, 0.25], ["La", "8f", 0, 0.3472, 0.0894], ["Al", "4c", 0, 0.7747, 0.25], ["Al", "8f", 0, 0.0672, 0.0593], ["Si", "8f", 0, 0.3584, 0.6207]], "relaxed_in": "r²SCAN", "starting_structure": "a calculated one from the Alexandria database"}, "ground_state": {"method": "r²SCAN", "program": "our DFT code", "energy_above_hull_meV_per_atom": 60, "magnetic_order": "none"}, "notes_on_the_results": {"notes": ["Within 1.5 eV of the Fermi level the density of states, per eV and atom and averaged over about 0.1 eV, is highest (0.92) at the upper end of that range. Within 1.5 eV of the Fermi level it is lowest (0.34) at +0.45 eV."]}, "run_times": {"this_property": ["Our DFT code, r²SCAN single point with density of states (16 atoms, 243 k-points, 1,156-point k-mesh for the density of states): 63 s on 16 vCPUs (AMD EPYC)."]}}